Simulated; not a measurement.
{"material": "amorphous Sc₀.₉Y₀.₁O₁.₅ on GaN", "family": "amorphous insulators on GaN and silicon carbide", "design": {"channel": "GaN", "host": "Sc", "guest": "Y", "share": 0.1, "nitrogen": 0}, "what": "one periodic stack of amorphous Sc₀.₉Y₀.₁O₁.₅ and GaN(0001), with two interfaces", "formula": "Ga120Sc40Y4H18N120O75", "method": "Quenched from the melt with the learned potential PET-MAD, and partly relaxed in r²SCAN with the channel's inner planes held. The barriers use this stack's line-up, HSE06 edges for the channel, and dielectric-dependent PBE0 edges for the vibrating glass. The channel is two mirrored halves, whose backs are capped with hydrogen and face each other across a gap.", "check_against_measurements": {"summary": "Barriers for holes were compared with 18 photoemission values from three groups, mostly of simple oxides on GaN. A change of insulator within one group's values was 0.63 eV off, against 1.03 eV for predicting no change, but among the metal oxides alone it was hardly better than predicting no change. Barriers for electrons failed the same check (1.6 eV off, no better than no change), and oxynitrides, the interface's own dipole and the other properties are unchecked.", "properties": {"barrier for holes": {"bar": "missed, with an error in a change of 0.63 eV, where 0.5 was allowed and predicting no change gives 1.03", "least_change_taken_as_resolved": "0.65 eV"}}, "failed": {"barrier for electrons": "an error in a change of 1.63 eV, against a bar of 0.50 and 1.60 for predicting no change"}}, "known_limit": "Against 12 measured cases on GaN and SiC, ten of this method's conduction edges were within about 0.8 eV, as often high as low. MgO's was about 3 eV too low, and that of an oxide of Al and Ti 1.5 eV too high. So a change in the barrier for electrons between insulators was no better than predicting none.", "caveats": ["By our own rule, a cell is partly crystallised if its cations' strongest Bragg peak is over half a perfect crystal's. Glassy ones have 0.15 to 0.4 of it, and some lie between.", "The hybrid's gaps of these glasses can miss those of real films by about 2 eV either way. Silica's is 9.9 eV against a measured 8.9 (Afanas'ev and Stesmans, 2000), and MgO's barriers on GaN are 2.3 eV for holes and 0.1 for electrons, against a measured 1.2 and 2.8 (Supardan and colleagues, 2019)."], "quench_ps": 13.8, "partly_crystallised": false, "strongest_bragg_peak_of_the_cations": 0.272, "barriers_ev": {"electrons": 2.026, "holes": 0.777}, "r2scan_gap_at_one_k_point_ev": 2.104, "largest_force_left_ev_angstrom": 0.044, "structure_from_learned_potential": {"lattice_angstrom": [[9.567, 5.524, 0.0], [-9.567, 5.524, 0.0], [0.0, 0.0, 47.332]], "sites_fractional": [["Ga", 0.0049, 0.5009, 0.5928], ["Ga", 0.1701, 0.8339, 0.5926], ["Ga", 0.0024, 0.0014, 0.5924], ["Ga", 0.1701, 0.3344, 0.5928], ["Ga", 0.3344, 0.6664, 0.5934], ["Ga", 0.3353, 0.1677, 0.5931], ["Ga", 0.5031, 0.502, 0.5929], ["Ga", 0.6699, 0.834, 0.5943], ["Ga", 0.503, 0.0005, 0.5928], ["Ga", 0.6679, 0.3325, 0.592], ["Ga", 0.8369, 0.6692, 0.5895], ["Ga", 0.834, 0.1649, 0.5936], ["N", 0.1687, 0.6674, 0.5789], ["N", 0.3375, 0.0023, 0.5793], ["N", 0.1702, 0.1689, 0.5791], ["N", 0.3361, 0.5011, 0.5796], ["N", 0.5025, 0.8331, 0.5801], ["N", 0.5018, 0.3348, 0.5795], ["N", 0.6673, 0.6681, 0.5789], ["N", 0.8343, 0.9986, 0.5793], ["N", 0.669, 0.1663, 0.5793], ["N", 0.8364, 0.4989, 0.579], ["N", 0.0049, 0.8363, 0.5788], ["N", 0.0016, 0.3322, 0.5798], ["Ga", 0.1669, 0.6668, 0.5379], ["Ga", 0.334, 0.0004, 0.5381], ["Ga", 0.1673, 0.1671, 0.538], ["Ga", 0.3336, 0.5002, 0.5381], ["Ga", 0.5004, 0.833, 0.5384], ["Ga", 0.4999, 0.3333, 0.538], ["Ga", 0.6659, 0.6671, 0.5377], ["Ga", 0.8331, 0.9996, 0.5382], ["Ga", 0.667, 0.1662, 0.538], ["Ga", 0.8338, 0.4992, 0.5377], ["Ga", 0.0013, 0.8345, 0.5376], ["Ga", 0.0001, 0.333, 0.5382], ["N", 0.0, 0.5, 0.5244], ["N", 0.1667, 0.8333, 0.5244], ["N", 0.0, 0.0, 0.5244], ["N", 0.1667, 0.3333, 0.5244], ["N", 0.3333, 0.6667, 0.5244], ["N", 0.3333, 0.1667, 0.5244], ["N", 0.5, 0.5, 0.5244], ["N", 0.6667, 0.8333, 0.5244], ["N", 0.5, 0.0, 0.5244], ["N", 0.6667, 0.3333, 0.5244], ["N", 0.8333, 0.6667, 0.5244], ["N", 0.8333, 0.1667, 0.5244], ["Ga", 0.0, 0.5, 0.483], ["Ga", 0.1667, 0.8333, 0.483], ["Ga", 0.0, 0.0, 0.483], ["Ga", 0.1667, 0.3333, 0.483], ["Ga", 0.3333, 0.6667, 0.483], ["Ga", 0.3333, 0.1667, 0.483], ["Ga", 0.5, 0.5, 0.483], ["Ga", 0.6667, 0.8333, 0.483], ["Ga", 0.5, 0.0, 0.483], ["Ga", 0.6667, 0.3333, 0.483], ["Ga", 0.8333, 0.6667, 0.483], ["Ga", 0.8333, 0.1667, 0.483], ["N", 0.1667, 0.6667, 0.4695], ["N", 0.3333, 1.0, 0.4695], ["N", 0.1667, 0.1667, 0.4695], ["N", 0.3333, 0.5, 0.4695], ["N", 0.5, 0.8333, 0.4695], ["N", 0.5, 0.3333, 0.4695], ["N", 0.6667, 0.6667, 0.4695], ["N", 0.8333, 1.0, 0.4695], ["N", 0.6667, 0.1667, 0.4695], ["N", 0.8333, 0.5, 0.4695], ["N", 0.0, 0.8333, 0.4695], ["N", 1.0, 0.3333, 0.4695], ["Ga", 0.1667, 0.6667, 0.4282], ["Ga", 0.3333, 1.0, 0.4282], ["Ga", 0.1667, 0.1667, 0.4282], ["Ga", 0.3333, 0.5, 0.4282], ["Ga", 0.5, 0.8333, 0.4282], ["Ga", 0.5, 0.3333, 0.4282], ["Ga", 0.6667, 0.6667, 0.4282], ["Ga", 0.8333, 1.0, 0.4282], ["Ga", 0.6667, 0.1667, 0.4282], ["Ga", 0.8333, 0.5, 0.4282], ["Ga", 0.0, 0.8333, 0.4282], ["Ga", 1.0, 0.3333, 0.4282], ["N", 0.0, 0.5, 0.4146], ["N", 0.1667, 0.8333, 0.4146], ["N", 0.0, 0.0, 0.4146], ["N", 0.1667, 0.3333, 0.4146], ["N", 0.3333, 0.6667, 0.4146], ["N", 0.3333, 0.1667, 0.4146], ["N", 0.5, 0.5, 0.4146], ["N", 0.6667, 0.8333, 0.4146], ["N", 0.5, 0.0, 0.4146], ["N", 0.6667, 0.3333, 0.4146], ["N", 0.8333, 0.6667, 0.4146], ["N", 0.8333, 0.1667, 0.4146], ["Ga", 0.0, 0.5, 0.3733], ["Ga", 0.1667, 0.8333, 0.3733], ["Ga", 0.0, 0.0, 0.3733], ["Ga", 0.1667, 0.3333, 0.3733], ["Ga", 0.3333, 0.6667, 0.3733], ["Ga", 0.3333, 0.1667, 0.3733], ["Ga", 0.5, 0.5, 0.3733], ["Ga", 0.6667, 0.8333, 0.3733], ["Ga", 0.5, 0.0, 0.3733], ["Ga", 0.6667, 0.3333, 0.3733], ["Ga", 0.8333, 0.6667, 0.3733], ["Ga", 0.8333, 0.1667, 0.3733], ["N", 0.1667, 0.6667, 0.3598], ["N", 0.3333, 1.0, 0.3598], ["N", 0.1667, 0.1667, 0.3598], ["N", 0.3333, 0.5, 0.3598], ["N", 0.5, 0.8333, 0.3598], ["N", 0.5, 0.3333, 0.3598], ["N", 0.6667, 0.6667, 0.3598], ["N", 0.8333, 1.0, 0.3598], ["N", 0.6667, 0.1667, 0.3598], ["N", 0.8333, 0.5, 0.3598], ["N", 0.0, 0.8333, 0.3598], ["N", 1.0, 0.3333, 0.3598], ["H", 0.3333, 1.0, 0.3382], ["H", 0.1667, 0.1667, 0.3382], ["H", 0.3333, 0.5, 0.3382], ["H", 0.5, 0.8333, 0.3382], ["H", 0.6667, 0.6667, 0.3382], ["H", 0.6667, 0.1667, 0.3382], ["H", 0.8333, 0.5, 0.3382], ["H", 0.0, 0.8333, 0.3382], ["H", 1.0, 0.3333, 0.3382], ["Ga", 0.0011, 0.5042, 0.0005], ["Ga", 0.1656, 0.8346, 0.0017], ["Ga", 0.0009, 0.0052, 0.0003], ["Ga", 0.1693, 0.3377, 0.0007], ["Ga", 0.3356, 0.6717, 0.0006], ["Ga", 0.3346, 0.1729, 0.0011], ["Ga", 0.5018, 0.505, 0.001], ["Ga", 0.6677, 0.8393, 0.9992], ["Ga", 0.5021, 0.0049, 0.0], ["Ga", 0.6683, 0.3393, 0.0], ["Ga", 0.8345, 0.6722, 0.0008], ["Ga", 0.8359, 0.1702, 0.9989], ["N", 0.1686, 0.6699, 0.0143], ["N", 0.3344, 0.0039, 0.0133], ["N", 0.1675, 0.1707, 0.014], ["N", 0.3349, 0.5042, 0.014], ["N", 0.5016, 0.839, 0.0133], ["N", 0.5021, 0.3374, 0.014], ["N", 0.668, 0.6725, 0.0136], ["N", 0.8328, 0.0043, 0.0136], ["N", 0.6694, 0.1717, 0.0128], ["N", 0.8346, 0.5048, 0.0136], ["N", 0.0002, 0.8379, 0.014], ["N", 0.0009, 0.3365, 0.0132], ["Ga", 0.1672, 0.6668, 0.0552], ["Ga", 0.3339, 0.0006, 0.0549], ["Ga", 0.1666, 0.167, 0.0551], ["Ga", 0.3335, 0.5004, 0.0551], ["Ga", 0.5007, 0.8342, 0.0547], ["Ga", 0.5006, 0.3338, 0.0551], ["Ga", 0.6669, 0.6677, 0.0548], ["Ga", 0.8332, 0.0006, 0.0547], ["Ga", 0.6675, 0.1673, 0.0545], ["Ga", 0.8335, 0.5004, 0.0549], ["Ga", 0.9999, 0.8339, 0.0551], ["Ga", 0.9998, 0.3334, 0.0547], ["N", 0.0, 0.5, 0.0684], ["N", 0.1667, 0.8333, 0.0684], ["N", 0.0, 0.0, 0.0684], ["N", 0.1667, 0.3333, 0.0684], ["N", 0.3333, 0.6667, 0.0684], ["N", 0.3333, 0.1667, 0.0684], ["N", 0.5, 0.5, 0.0684], ["N", 0.6667, 0.8333, 0.0684], ["N", 0.5, 0.0, 0.0684], ["N", 0.6667, 0.3333, 0.0684], ["N", 0.8333, 0.6667, 0.0684], ["N", 0.8333, 0.1667, 0.0684], ["Ga", 0.0, 0.5, 0.1097], ["Ga", 0.1667, 0.8333, 0.1097], ["Ga", 0.0, 0.0, 0.1097], ["Ga", 0.1667, 0.3333, 0.1097], ["Ga", 0.3333, 0.6667, 0.1097], ["Ga", 0.3333, 0.1667, 0.1097], ["Ga", 0.5, 0.5, 0.1097], ["Ga", 0.6667, 0.8333, 0.1097], ["Ga", 0.5, 0.0, 0.1097], ["Ga", 0.6667, 0.3333, 0.1097], ["Ga", 0.8333, 0.6667, 0.1097], ["Ga", 0.8333, 0.1667, 0.1097], ["N", 0.1667, 0.6667, 0.1233], ["N", 0.3333, 1.0, 0.1233], ["N", 0.1667, 0.1667, 0.1233], ["N", 0.3333, 0.5, 0.1233], ["N", 0.5, 0.8333, 0.1233], ["N", 0.5, 0.3333, 0.1233], ["N", 0.6667, 0.6667, 0.1233], ["N", 0.8333, 1.0, 0.1233], ["N", 0.6667, 0.1667, 0.1233], ["N", 0.8333, 0.5, 0.1233], ["N", 0.0, 0.8333, 0.1233], ["N", 1.0, 0.3333, 0.1233], ["Ga", 0.1667, 0.6667, 0.1646], ["Ga", 0.3333, 1.0, 0.1646], ["Ga", 0.1667, 0.1667, 0.1646], ["Ga", 0.3333, 0.5, 0.1646], ["Ga", 0.5, 0.8333, 0.1646], ["Ga", 0.5, 0.3333, 0.1646], ["Ga", 0.6667, 0.6667, 0.1646], ["Ga", 0.8333, 1.0, 0.1646], ["Ga", 0.6667, 0.1667, 0.1646], ["Ga", 0.8333, 0.5, 0.1646], ["Ga", 0.0, 0.8333, 0.1646], ["Ga", 1.0, 0.3333, 0.1646], ["N", 0.0, 0.5, 0.1781], ["N", 0.1667, 0.8333, 0.1781], ["N", 0.0, 0.0, 0.1781], ["N", 0.1667, 0.3333, 0.1781], ["N", 0.3333, 0.6667, 0.1781], ["N", 0.3333, 0.1667, 0.1781], ["N", 0.5, 0.5, 0.1781], ["N", 0.6667, 0.8333, 0.1781], ["N", 0.5, 0.0, 0.1781], ["N", 0.6667, 0.3333, 0.1781], ["N", 0.8333, 0.6667, 0.1781], ["N", 0.8333, 0.1667, 0.1781], ["Ga", 0.0, 0.5, 0.2195], ["Ga", 0.1667, 0.8333, 0.2195], ["Ga", 0.0, 0.0, 0.2195], ["Ga", 0.1667, 0.3333, 0.2195], ["Ga", 0.3333, 0.6667, 0.2195], ["Ga", 0.3333, 0.1667, 0.2195], ["Ga", 0.5, 0.5, 0.2195], ["Ga", 0.6667, 0.8333, 0.2195], ["Ga", 0.5, 0.0, 0.2195], ["Ga", 0.6667, 0.3333, 0.2195], ["Ga", 0.8333, 0.6667, 0.2195], ["Ga", 0.8333, 0.1667, 0.2195], ["N", 0.1667, 0.6667, 0.233], ["N", 0.3333, 1.0, 0.233], ["N", 0.1667, 0.1667, 0.233], ["N", 0.3333, 0.5, 0.233], ["N", 0.5, 0.8333, 0.233], ["N", 0.5, 0.3333, 0.233], ["N", 0.6667, 0.6667, 0.233], ["N", 0.8333, 1.0, 0.233], ["N", 0.6667, 0.1667, 0.233], ["N", 0.8333, 0.5, 0.233], ["N", 0.0, 0.8333, 0.233], ["N", 1.0, 0.3333, 0.233], ["H", 0.3333, 1.0, 0.2546], ["H", 0.1667, 0.1667, 0.2546], ["H", 0.3333, 0.5, 0.2546], ["H", 0.5, 0.8333, 0.2546], ["H", 0.6667, 0.6667, 0.2546], ["H", 0.6667, 0.1667, 0.2546], ["H", 0.8333, 0.5, 0.2546], ["H", 0.0, 0.8333, 0.2546], ["H", 1.0, 0.3333, 0.2546], ["O", 0.19, 0.8507, 0.6313], ["Sc", 0.8345, 0.5019, 0.6477], ["O", 0.5022, 0.0281, 0.9603], ["O", 0.9133, 0.0173, 0.91], ["O", 0.8954, 0.8971, 0.7471], ["O", 0.3467, 0.5138, 0.9149], ["O", 0.2473, 0.291, 0.8062], ["O", 0.0231, 0.3251, 0.6812], ["O", 0.451, 0.8051, 0.901], ["O", 0.6538, 0.1472, 0.6828], ["O", 0.8504, 0.0269, 0.683], ["O", 0.9147, 0.0771, 0.7982], ["O", 0.1982, 0.5127, 0.7338], ["Sc", 0.3204, 0.0057, 0.9448], ["Y", 0.3062, 0.1798, 0.7712], ["Sc", 0.2778, 0.7338, 0.8797], ["O", 0.4724, 0.2993, 0.6804], ["O", 0.989, 0.1767, 0.7316], ["Sc", 0.3398, 0.8295, 0.6542], ["O", 0.1639, 0.1599, 0.6817], ["O", 0.1752, 0.3427, 0.9611], ["Sc", 0.1742, 0.5166, 0.9402], ["O", 0.519, 0.3957, 0.91], ["O", 0.8367, 0.1794, 0.9591], ["Sc", 0.6739, 0.9824, 0.6579], ["Sc", 0.3423, 0.6717, 0.7092], ["Sc", 0.3515, 0.3535, 0.6561], ["Y", 0.9779, 0.4705, 0.8835], ["O", 0.8271, 0.6575, 0.6283], ["O", 0.6155, 0.1829, 0.9012], ["O", 0.6996, 0.0547, 0.7362], ["Sc", 0.0887, 0.0142, 0.8955], ["Sc", 0.9348, 0.5282, 0.8187], ["O", 0.1515, 0.0016, 0.7989], ["Sc", 0.8476, 0.0415, 0.7599], ["O", 0.8296, 0.4591, 0.7843], ["O", 0.1739, 0.9922, 0.7358], ["Sc", 0.0292, 0.8465, 0.7672], ["O", 0.4784, 0.2356, 0.8568], ["Sc", 0.1597, 0.5002, 0.6566], ["O", 0.3657, 0.448, 0.8567], ["Sc", 0.8651, 0.689, 0.8795], ["O", 0.6635, 0.6887, 0.9148], ["Sc", 0.5195, 0.5494, 0.8856], ["O", 0.4847, 0.1667, 0.7303], ["O", 0.3142, 0.4848, 0.6828], ["Sc", 0.1966, 0.3656, 0.8836], ["Sc", 0.9904, 0.9911, 0.7097], ["O", 0.3098, 0.8911, 0.8529], ["Sc", 0.8419, 0.205, 0.707], ["O", 0.0104, 0.728, 0.8028], ["Sc", 0.6545, 0.3631, 0.8775], ["Y", 0.6602, 0.3907, 0.7128], ["O", 0.4929, 0.2782, 0.7933], ["Sc", 0.45, 0.3669, 0.8266], ["O", 0.6658, 0.8402, 0.9601], ["O", 0.3127, 0.6618, 0.632], ["O", 0.0411, 0.355, 0.9118], ["O", 0.8382, 0.6781, 0.9609], ["Sc", 0.6718, 0.5125, 0.939], ["O", 0.2824, 0.0132, 0.9044], ["O", 0.0502, 0.963, 0.8548], ["O", 0.3416, 0.1724, 0.6327], ["Sc", 0.1679, 0.8223, 0.7115], ["Sc", 0.5002, 0.724, 0.9336], ["O", 0.7439, 0.5509, 0.6779], ["Sc", 0.5155, 0.1717, 0.6548], ["O", 0.0231, 0.0178, 0.631], ["O", 0.6749, 0.3482, 0.9604], ["O", 0.633, 0.5081, 0.742], ["O", 0.0037, 0.4993, 0.6324], ["O", 0.8159, 0.3955, 0.8526], ["Sc", 0.1574, 0.9854, 0.6538], ["O", 0.0138, 0.6762, 0.8587], ["O", 0.5824, 0.5384, 0.8101], ["Sc", 0.001, 0.1787, 0.9368], ["O", 0.6769, 0.5528, 0.8652], ["Sc", 0.6806, 0.6578, 0.6519], ["O", 0.3417, 0.6683, 0.9616], ["O", 0.9855, 0.0147, 0.9621], ["O", 0.6713, 0.3297, 0.6316], ["O", 0.2004, 0.678, 0.6832], ["Sc", 0.1936, 0.4308, 0.8247], ["Sc", 0.6515, 0.4668, 0.7804], ["Sc", 0.3272, 0.156, 0.708], ["O", 0.0383, 0.869, 0.6867], ["O", 0.8294, 0.1378, 0.6321], ["Sc", 0.0654, 0.1113, 0.8223], ["O", 0.0213, 0.5289, 0.962], ["Sc", 0.5206, 0.0112, 0.7167], ["O", 0.079, 0.2647, 0.8497], ["Sc", 0.4353, 0.0639, 0.8763], ["O", 0.1761, 0.339, 0.6327], ["O", 0.3469, 0.8337, 0.7291], ["Sc", 0.0103, 0.6816, 0.9388], ["Sc", 0.3482, 0.3414, 0.9381], ["O", 0.8506, 0.3746, 0.7234], ["O", 0.4999, 0.848, 0.6831], ["O", 0.5093, 0.5053, 0.6328], ["Sc", 0.1751, 0.3431, 0.7141], ["O", 0.1623, 0.8401, 0.9623], ["O", 0.8329, 0.5296, 0.9085], ["Sc", 0.1299, 0.8612, 0.8323], ["O", 0.2973, 0.2852, 0.7333], ["O", 0.1843, 0.5395, 0.8625], ["Sc", 0.999, 0.1643, 0.6538], ["O", 0.139, 0.6477, 0.9125], ["Y", 0.0082, 0.503, 0.7549], ["Sc", 0.8352, 0.8561, 0.9374], ["O", 0.0813, 0.4894, 0.8024], ["O", 0.5074, 0.4971, 0.9621], ["O", 0.1879, 0.2154, 0.9103], ["O", 0.3321, 0.1757, 0.9616], ["O", 0.6727, 0.824, 0.634], ["O", 0.9772, 0.817, 0.9124], ["Sc", 0.6723, 0.1845, 0.9414], ["O", 0.0435, 0.7061, 0.7425], ["O", 0.5097, 1.0, 0.6328], ["O", 0.3325, 0.9974, 0.6804]]}, "structure_after_r2scan": {"lattice_angstrom": [[9.567, 5.524, 0.0], [-9.567, 5.524, 0.0], [0.0, 0.0, 47.332]], "sites_fractional": [["Ga", 0.002, 0.4971, 0.5929], ["Ga", 0.1679, 0.8303, 0.5925], ["Ga", 0.0001, 0.9979, 0.5923], ["Ga", 0.1673, 0.3304, 0.593], ["Ga", 0.3314, 0.6624, 0.5934], ["Ga", 0.3327, 0.1637, 0.5931], ["Ga", 0.4999, 0.4972, 0.5931], ["Ga", 0.6674, 0.8297, 0.5944], ["Ga", 0.5004, 0.9963, 0.5929], ["Ga", 0.6653, 0.3285, 0.5922], ["Ga", 0.8338, 0.6649, 0.5899], ["Ga", 0.8311, 0.1605, 0.5937], ["N", 0.166, 0.6636, 0.5789], ["N", 0.3354, 0.9989, 0.5792], ["N", 0.1681, 0.1656, 0.579], ["N", 0.3335, 0.4974, 0.5797], ["N", 0.5002, 0.8294, 0.5802], ["N", 0.4996, 0.3311, 0.5795], ["N", 0.6646, 0.6639, 0.579], ["N", 0.8319, 0.9947, 0.5792], ["N", 0.6665, 0.1627, 0.5794], ["N", 0.8338, 0.4954, 0.5791], ["N", 0.0019, 0.832, 0.5789], ["N", 0.9991, 0.3285, 0.5799], ["Ga", 0.1666, 0.6663, 0.538], ["Ga", 0.334, 0.0003, 0.5381], ["Ga", 0.1672, 0.1669, 0.538], ["Ga", 0.3333, 0.4998, 0.5383], ["Ga", 0.5002, 0.8328, 0.5386], ["Ga", 0.4997, 0.3331, 0.5382], ["Ga", 0.6657, 0.6667, 0.5379], ["Ga", 0.8328, 0.9991, 0.5383], ["Ga", 0.6668, 0.1659, 0.5381], ["Ga", 0.8337, 0.4989, 0.5378], ["Ga", 0.0009, 0.8339, 0.5378], ["Ga", 0.9998, 0.3325, 0.5384], ["N", 0.0, 0.5, 0.5244], ["N", 0.1667, 0.8333, 0.5244], ["N", 0.0, 0.0, 0.5244], ["N", 0.1667, 0.3333, 0.5244], ["N", 0.3333, 0.6667, 0.5244], ["N", 0.3333, 0.1667, 0.5244], ["N", 0.5, 0.5, 0.5244], ["N", 0.6667, 0.8333, 0.5244], ["N", 0.5, 0.0, 0.5244], ["N", 0.6667, 0.3333, 0.5244], ["N", 0.8333, 0.6667, 0.5244], ["N", 0.8333, 0.1667, 0.5244], ["Ga", 0.0, 0.5, 0.483], ["Ga", 0.1667, 0.8333, 0.483], ["Ga", 0.0, 0.0, 0.483], ["Ga", 0.1667, 0.3333, 0.483], ["Ga", 0.3333, 0.6667, 0.483], ["Ga", 0.3333, 0.1667, 0.483], ["Ga", 0.5, 0.5, 0.483], ["Ga", 0.6667, 0.8333, 0.483], ["Ga", 0.5, 0.0, 0.483], ["Ga", 0.6667, 0.3333, 0.483], ["Ga", 0.8333, 0.6667, 0.483], ["Ga", 0.8333, 0.1667, 0.483], ["N", 0.1667, 0.6667, 0.4695], ["N", 0.3333, 1.0, 0.4695], ["N", 0.1667, 0.1667, 0.4695], ["N", 0.3333, 0.5, 0.4695], ["N", 0.5, 0.8333, 0.4695], ["N", 0.5, 0.3333, 0.4695], ["N", 0.6667, 0.6667, 0.4695], ["N", 0.8333, 1.0, 0.4695], ["N", 0.6667, 0.1667, 0.4695], ["N", 0.8333, 0.5, 0.4695], ["N", 0.0, 0.8333, 0.4695], ["N", 1.0, 0.3333, 0.4695], ["Ga", 0.1667, 0.6667, 0.4282], ["Ga", 0.3333, 1.0, 0.4282], ["Ga", 0.1667, 0.1667, 0.4282], ["Ga", 0.3333, 0.5, 0.4282], ["Ga", 0.5, 0.8333, 0.4282], ["Ga", 0.5, 0.3333, 0.4282], ["Ga", 0.6667, 0.6667, 0.4282], ["Ga", 0.8333, 1.0, 0.4282], ["Ga", 0.6667, 0.1667, 0.4282], ["Ga", 0.8333, 0.5, 0.4282], ["Ga", 0.0, 0.8333, 0.4282], ["Ga", 1.0, 0.3333, 0.4282], ["N", 0.0, 0.5, 0.4146], ["N", 0.1667, 0.8333, 0.4146], ["N", 0.0, 0.0, 0.4146], ["N", 0.1667, 0.3333, 0.4146], ["N", 0.3333, 0.6667, 0.4146], ["N", 0.3333, 0.1667, 0.4146], ["N", 0.5, 0.5, 0.4146], ["N", 0.6667, 0.8333, 0.4146], ["N", 0.5, 0.0, 0.4146], ["N", 0.6667, 0.3333, 0.4146], ["N", 0.8333, 0.6667, 0.4146], ["N", 0.8333, 0.1667, 0.4146], ["Ga", 0.0, 0.5, 0.3733], ["Ga", 0.1667, 0.8333, 0.3733], ["Ga", 0.0, 0.0, 0.3733], ["Ga", 0.1667, 0.3333, 0.3733], ["Ga", 0.3333, 0.6667, 0.3733], ["Ga", 0.3333, 0.1667, 0.3733], ["Ga", 0.5, 0.5, 0.3733], ["Ga", 0.6667, 0.8333, 0.3733], ["Ga", 0.5, 0.0, 0.3733], ["Ga", 0.6667, 0.3333, 0.3733], ["Ga", 0.8333, 0.6667, 0.3733], ["Ga", 0.8333, 0.1667, 0.3733], ["N", 0.1667, 0.6667, 0.3598], ["N", 0.3333, 1.0, 0.3598], ["N", 0.1667, 0.1667, 0.3598], ["N", 0.3333, 0.5, 0.3598], ["N", 0.5, 0.8333, 0.3598], ["N", 0.5, 0.3333, 0.3598], ["N", 0.6667, 0.6667, 0.3598], ["N", 0.8333, 1.0, 0.3598], ["N", 0.6667, 0.1667, 0.3598], ["N", 0.8333, 0.5, 0.3598], ["N", 0.0, 0.8333, 0.3598], ["N", 1.0, 0.3333, 0.3598], ["H", 0.3333, 1.0, 0.3382], ["H", 0.1667, 0.1667, 0.3382], ["H", 0.3333, 0.5, 0.3382], ["H", 0.5, 0.8333, 0.3382], ["H", 0.6667, 0.6667, 0.3382], ["H", 0.6667, 0.1667, 0.3382], ["H", 0.8333, 0.5, 0.3382], ["H", 0.0, 0.8333, 0.3382], ["H", 1.0, 0.3333, 0.3382], ["Ga", 0.0003, 0.5032, 1.0], ["Ga", 0.1644, 0.8336, 0.0013], ["Ga", 0.9999, 0.0039, 0.0002], ["Ga", 0.1672, 0.3355, 0.0004], ["Ga", 0.3339, 0.6698, 0.0], ["Ga", 0.3335, 0.172, 0.0011], ["Ga", 0.5006, 0.5048, 0.0001], ["Ga", 0.6674, 0.8376, 0.9994], ["Ga", 0.5009, 0.0035, 0.9997], ["Ga", 0.6672, 0.3379, 0.9997], ["Ga", 0.8341, 0.6703, 0.0004], ["Ga", 0.8341, 0.1689, 0.9986], ["N", 0.1678, 0.6691, 0.014], ["N", 0.3336, 0.0029, 0.0132], ["N", 0.1665, 0.1695, 0.014], ["N", 0.3337, 0.5026, 0.0137], ["N", 0.5005, 0.8374, 0.013], ["N", 0.5015, 0.3379, 0.0136], ["N", 0.6675, 0.6705, 0.0135], ["N", 0.8321, 0.0035, 0.0136], ["N", 0.6678, 0.1704, 0.0127], ["N", 0.8339, 0.5031, 0.0134], ["N", 0.9995, 0.8366, 0.0139], ["N", 0.9995, 0.3354, 0.013], ["Ga", 0.167, 0.6667, 0.055], ["Ga", 0.3337, 0.0004, 0.0548], ["Ga", 0.1663, 0.167, 0.055], ["Ga", 0.3334, 0.5002, 0.0548], ["Ga", 0.5002, 0.8339, 0.0545], ["Ga", 0.5006, 0.3343, 0.0548], ["Ga", 0.6669, 0.6673, 0.0547], ["Ga", 0.8329, 0.0006, 0.0546], ["Ga", 0.6673, 0.1672, 0.0544], ["Ga", 0.8335, 0.5004, 0.0547], ["Ga", 0.9997, 0.8338, 0.055], ["Ga", 0.9996, 0.3333, 0.0545], ["N", 0.0, 0.5, 0.0684], ["N", 0.1667, 0.8333, 0.0684], ["N", 0.0, 0.0, 0.0684], ["N", 0.1667, 0.3333, 0.0684], ["N", 0.3333, 0.6667, 0.0684], ["N", 0.3333, 0.1667, 0.0684], ["N", 0.5, 0.5, 0.0684], ["N", 0.6667, 0.8333, 0.0684], ["N", 0.5, 0.0, 0.0684], ["N", 0.6667, 0.3333, 0.0684], ["N", 0.8333, 0.6667, 0.0684], ["N", 0.8333, 0.1667, 0.0684], ["Ga", 0.0, 0.5, 0.1097], ["Ga", 0.1667, 0.8333, 0.1097], ["Ga", 0.0, 0.0, 0.1097], ["Ga", 0.1667, 0.3333, 0.1097], ["Ga", 0.3333, 0.6667, 0.1097], ["Ga", 0.3333, 0.1667, 0.1097], ["Ga", 0.5, 0.5, 0.1097], ["Ga", 0.6667, 0.8333, 0.1097], ["Ga", 0.5, 0.0, 0.1097], ["Ga", 0.6667, 0.3333, 0.1097], ["Ga", 0.8333, 0.6667, 0.1097], ["Ga", 0.8333, 0.1667, 0.1097], ["N", 0.1667, 0.6667, 0.1233], ["N", 0.3333, 1.0, 0.1233], ["N", 0.1667, 0.1667, 0.1233], ["N", 0.3333, 0.5, 0.1233], ["N", 0.5, 0.8333, 0.1233], ["N", 0.5, 0.3333, 0.1233], ["N", 0.6667, 0.6667, 0.1233], ["N", 0.8333, 1.0, 0.1233], ["N", 0.6667, 0.1667, 0.1233], ["N", 0.8333, 0.5, 0.1233], ["N", 0.0, 0.8333, 0.1233], ["N", 1.0, 0.3333, 0.1233], ["Ga", 0.1667, 0.6667, 0.1646], ["Ga", 0.3333, 1.0, 0.1646], ["Ga", 0.1667, 0.1667, 0.1646], ["Ga", 0.3333, 0.5, 0.1646], ["Ga", 0.5, 0.8333, 0.1646], ["Ga", 0.5, 0.3333, 0.1646], ["Ga", 0.6667, 0.6667, 0.1646], ["Ga", 0.8333, 1.0, 0.1646], ["Ga", 0.6667, 0.1667, 0.1646], ["Ga", 0.8333, 0.5, 0.1646], ["Ga", 0.0, 0.8333, 0.1646], ["Ga", 1.0, 0.3333, 0.1646], ["N", 0.0, 0.5, 0.1781], ["N", 0.1667, 0.8333, 0.1781], ["N", 0.0, 0.0, 0.1781], ["N", 0.1667, 0.3333, 0.1781], ["N", 0.3333, 0.6667, 0.1781], ["N", 0.3333, 0.1667, 0.1781], ["N", 0.5, 0.5, 0.1781], ["N", 0.6667, 0.8333, 0.1781], ["N", 0.5, 0.0, 0.1781], ["N", 0.6667, 0.3333, 0.1781], ["N", 0.8333, 0.6667, 0.1781], ["N", 0.8333, 0.1667, 0.1781], ["Ga", 0.0, 0.5, 0.2195], ["Ga", 0.1667, 0.8333, 0.2195], ["Ga", 0.0, 0.0, 0.2195], ["Ga", 0.1667, 0.3333, 0.2195], ["Ga", 0.3333, 0.6667, 0.2195], ["Ga", 0.3333, 0.1667, 0.2195], ["Ga", 0.5, 0.5, 0.2195], ["Ga", 0.6667, 0.8333, 0.2195], ["Ga", 0.5, 0.0, 0.2195], ["Ga", 0.6667, 0.3333, 0.2195], ["Ga", 0.8333, 0.6667, 0.2195], ["Ga", 0.8333, 0.1667, 0.2195], ["N", 0.1667, 0.6667, 0.233], ["N", 0.3333, 1.0, 0.233], ["N", 0.1667, 0.1667, 0.233], ["N", 0.3333, 0.5, 0.233], ["N", 0.5, 0.8333, 0.233], ["N", 0.5, 0.3333, 0.233], ["N", 0.6667, 0.6667, 0.233], ["N", 0.8333, 1.0, 0.233], ["N", 0.6667, 0.1667, 0.233], ["N", 0.8333, 0.5, 0.233], ["N", 0.0, 0.8333, 0.233], ["N", 1.0, 0.3333, 0.233], ["H", 0.3333, 1.0, 0.2546], ["H", 0.1667, 0.1667, 0.2546], ["H", 0.3333, 0.5, 0.2546], ["H", 0.5, 0.8333, 0.2546], ["H", 0.6667, 0.6667, 0.2546], ["H", 0.6667, 0.1667, 0.2546], ["H", 0.8333, 0.5, 0.2546], ["H", 0.0, 0.8333, 0.2546], ["H", 1.0, 0.3333, 0.2546], ["O", 0.186, 0.8452, 0.631], ["Sc", 0.8279, 0.493, 0.6482], ["O", 0.4991, 0.0248, 0.9599], ["O", 0.9059, 0.0089, 0.91], ["O", 0.8895, 0.8859, 0.7463], ["O", 0.3301, 0.4927, 0.9156], ["O", 0.236, 0.2787, 0.8061], ["O", 0.0156, 0.3159, 0.6813], ["O", 0.4657, 0.7365, 0.8948], ["O", 0.6467, 0.1379, 0.6829], ["O", 0.8442, 0.0184, 0.6826], ["O", 0.906, 0.059, 0.7978], ["O", 0.1857, 0.5039, 0.7337], ["Sc", 0.3181, 0.0061, 0.9448], ["Y", 0.2992, 0.1688, 0.7716], ["Sc", 0.2889, 0.7129, 0.879], ["O", 0.4647, 0.289, 0.6807], ["O", 0.9792, 0.1636, 0.7315], ["Sc", 0.3337, 0.8216, 0.6542], ["O", 0.1589, 0.1532, 0.6813], ["O", 0.1676, 0.3357, 0.961], ["Sc", 0.1683, 0.5072, 0.9397], ["O", 0.5127, 0.3944, 0.9097], ["O", 0.8298, 0.1737, 0.959], ["Sc", 0.6673, 0.9733, 0.658], ["Sc", 0.3329, 0.662, 0.7094], ["Sc", 0.3434, 0.3438, 0.6568], ["Y", 0.9683, 0.4672, 0.8831], ["O", 0.8177, 0.6464, 0.6285], ["O", 0.5969, 0.1731, 0.9014], ["O", 0.6914, 0.0412, 0.7357], ["Sc", 0.0813, 0.0057, 0.8949], ["Sc", 0.9211, 0.5159, 0.8187], ["O", 0.1454, 0.9895, 0.7992], ["Sc", 0.837, 0.0252, 0.7596], ["O", 0.8161, 0.4594, 0.7842], ["O", 0.1669, 0.9812, 0.7357], ["Sc", 0.0255, 0.8378, 0.7667], ["O", 0.4645, 0.231, 0.8564], ["Sc", 0.1532, 0.4924, 0.6568], ["O", 0.3537, 0.4444, 0.8566], ["Sc", 0.85, 0.6836, 0.8795], ["O", 0.6708, 0.6791, 0.9153], ["Sc", 0.5076, 0.5623, 0.8844], ["O", 0.4765, 0.1565, 0.7307], ["O", 0.3061, 0.4764, 0.6832], ["Sc", 0.1834, 0.3523, 0.8833], ["Sc", 0.983, 0.9828, 0.7095], ["O", 0.3054, 0.8745, 0.8553], ["Sc", 0.834, 0.195, 0.7072], ["O", 0.0204, 0.717, 0.8015], ["Sc", 0.6402, 0.3605, 0.8773], ["Y", 0.6506, 0.3796, 0.7133], ["O", 0.4859, 0.2759, 0.7937], ["Sc", 0.4388, 0.3646, 0.8265], ["O", 0.663, 0.8295, 0.9605], ["O", 0.3067, 0.6543, 0.6319], ["O", 0.0308, 0.3475, 0.9114], ["O", 0.8393, 0.6732, 0.9607], ["Sc", 0.6697, 0.5086, 0.9378], ["O", 0.2748, 0.0117, 0.9049], ["O", 0.0418, 0.9483, 0.8546], ["O", 0.337, 0.166, 0.6327], ["Sc", 0.1589, 0.8121, 0.7109], ["Sc", 0.5002, 0.6915, 0.9365], ["O", 0.7323, 0.5385, 0.6779], ["Sc", 0.5095, 0.164, 0.6551], ["O", 0.0197, 0.0128, 0.6307], ["O", 0.6689, 0.3434, 0.9602], ["O", 0.6176, 0.4969, 0.7413], ["O", 0.9972, 0.4916, 0.6323], ["O", 0.8016, 0.3848, 0.8532], ["Sc", 0.153, 0.9797, 0.6536], ["O", 0.9909, 0.6633, 0.8572], ["O", 0.5655, 0.5366, 0.809], ["Sc", 0.994, 0.1713, 0.9365], ["O", 0.6617, 0.5496, 0.8644], ["Sc", 0.6715, 0.6473, 0.6522], ["O", 0.3382, 0.6618, 0.9611], ["O", 0.984, 0.0105, 0.962], ["O", 0.6659, 0.3224, 0.6316], ["O", 0.1929, 0.6694, 0.6828], ["Sc", 0.1759, 0.4127, 0.8242], ["Sc", 0.6375, 0.4647, 0.78], ["Sc", 0.3192, 0.1459, 0.7084], ["O", 0.032, 0.8622, 0.6861], ["O", 0.8235, 0.1304, 0.632], ["Sc", 0.0558, 0.0942, 0.8222], ["O", 0.0187, 0.526, 0.9614], ["Sc", 0.5123, 0.0007, 0.7166], ["O", 0.0687, 0.247, 0.8498], ["Sc", 0.4224, 0.0612, 0.8759], ["O", 0.1701, 0.3321, 0.6328], ["O", 0.3378, 0.8244, 0.7289], ["Sc", 0.0128, 0.6808, 0.9379], ["Sc", 0.3428, 0.3339, 0.9368], ["O", 0.8416, 0.3643, 0.7236], ["O", 0.4923, 0.8394, 0.683], ["O", 0.5017, 0.4961, 0.6329], ["Sc", 0.1655, 0.3337, 0.7146], ["O", 0.1619, 0.838, 0.962], ["O", 0.8252, 0.5235, 0.9079], ["Sc", 0.1236, 0.8444, 0.8326], ["O", 0.2851, 0.2716, 0.7338], ["O", 0.1682, 0.526, 0.861], ["Sc", 0.9926, 0.1569, 0.6538], ["O", 0.1447, 0.646, 0.9113], ["Y", 0.9961, 0.495, 0.7554], ["Sc", 0.8344, 0.8495, 0.9376], ["O", 0.0587, 0.4647, 0.8019], ["O", 0.5034, 0.5072, 0.9607], ["O", 0.1784, 0.206, 0.9103], ["O", 0.3312, 0.1749, 0.9619], ["O", 0.6662, 0.8152, 0.6339], ["O", 0.974, 0.8107, 0.9121], ["Sc", 0.6673, 0.1816, 0.9409], ["O", 0.0315, 0.6959, 0.7412], ["O", 0.5043, 0.9922, 0.6328], ["O", 0.3262, 0.9894, 0.6803]]}, "definitions": "The barrier for holes is the channel's valence edge less the insulator's, and that for electrons is the insulator's conduction edge less the channel's. By our own rule, the glass's valence edge passes over one filled level for every 20 anions, which in oxides usually puts it 0.2 to 0.7 eV under the highest, and with nitrogen can put it further. Its conduction edge passes over up to as many empty levels that are spread over fewer than ten atoms.", "run_times": ["r²SCAN and HSE06 on the channel's crystal (4 atoms): 11 s on 16 vCPUs (Intel Xeon).", "melt, quench and vibrations of the glass with PET-MAD, 6 runs (105 atoms): 2,386 to 2,603 s each on 4 vCPUs (AMD EPYC).", "r²SCAN relaxation of the glass in the DFT code, 6 runs (105 atoms): 114 to 541 s each on 16 vCPUs (AMD EPYC, Intel Xeon).", "levels of the glass in the DFT code, once with HSE06 and twice with dielectric-dependent PBE0, 6 runs (105 atoms): 215 to 831 s each on 16 vCPUs (AMD EPYC, Intel Xeon).", "melt and quench of the insulator on the channel with PET-MAD, 10 runs (287 atoms): 735 to 1,824 s each on 16 vCPUs (AMD EPYC, Intel Xeon).", "r²SCAN relaxation of the stack in the DFT code, 10 runs (377 atoms): 282 to 968 s each on 16 vCPUs (AMD EPYC, Intel Xeon)."]}